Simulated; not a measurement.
{"formula": "Sr2Au4Zn2Ga", "space_group": "I4/mmm", "property": "Mössbauer parameters", "of": {"nucleus": "197Au"}, "method": {"name": "r²SCAN", "program": "dft", "known_error": "Those of linear gold(I) were 11 to 38% too small, and those of square-planar gold(III) up to 1.9 mm/s off, most of all where the measured one is near zero."}, "notes": ["Spin–orbit coupling is left out, which can move the gradients at and beside Au. In our tests it moved some heavy elements' by next to nothing, and Bi's in Bi₂Se₃ by over half.", "The line was fitted to shifts from −1.47 to +2.45 mm/s, so one outside that range may be further off."], "values": {"sites": {"Au": {"isomer_shift_mm_per_s": null, "quadrupole_splitting_mm_per_s": -2.88, "Vzz_1e21_V_per_m2": -27.1, "asymmetry": 0.12, "Vzz_axis": "at right angles to c (towards a neighbouring Ga)"}}}, "structure": {"cell": {"a": 6.873, "c": 8.409}, "sites": [["Sr", "4d", 0, 0.5, 0.25], ["Au", "8h", 0.2672, 0.2672, 0], ["Zn", "4e", 0, 0, 0.3297], ["Ga", "2a", 0, 0, 0]], "relaxed_in": "r²SCAN", "starting_structure": "a calculated one from the Alexandria database"}, "ground_state": {"method": "r²SCAN", "program": "dft", "energy_above_hull_meV_per_atom": 112, "magnetic_order": "none"}, "notes_on_the_results": {"notes": ["The parameters are for atoms at rest. Velocities are for the γ ray of 77.3 keV. The splitting has the sign of eQVzz, for the ground level's tabulated quadrupole moment Q of +547 mb (Stone, IAEA, INDC(NDS)-0833, 2021).", "At Au the isomer shift comes out as +5.52 mm/s.", "By Löwdin's projections in the DFT code, Au's d orbitals hold 9.72 electrons, and dxy + dx²−y² − (dxz + dyz)/2 − dz² is +0.04, with z along the axis of Vzz. These counts move charge from anions to cations, so they compare only between sites with like neighbours, and to about 0.03 electron. A positive imbalance makes Vzz more positive, but uneven p orbitals, which aren't counted, often outweigh it.", "The isomer shift is against a source in Pt, from the density at the nucleus by a straight line that is fitted to the measured shifts of 12 sites. It misses those by nearly a fifth of their range, so the shift isn't given as a value."]}, "run_times": {"this_property": ["r²SCAN single point with electric field gradients (9 atoms, 2,000 k-points): 95 s on 4 vCPUs (Intel Xeon).", "r²SCAN single point with electric field gradients on a coarser k-mesh as a check (9 atoms, 10×10×10 k-mesh): 44 s on 4 vCPUs (Intel Xeon).", "r²SCAN single point (9 atoms, 432 k-points): 36 s on 4 vCPUs (Intel Xeon).", "Together these used 12 vCPU-minutes."]}}